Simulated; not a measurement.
{"formula": "ZnCo2O4", "space_group": "Fd-3m", "property": "the band gap in LAK, TASK, mTASK or HLE17, semilocal stand-ins for a hybrid", "method": {"name": "a meta-GGA made for gaps, starting from the crystal as relaxed in r²SCAN+U (U = 2.3 eV on Co)", "program": "VASP 6.6.1", "settings": {"functional": "HLE17"}, "run_in": "HLE17", "in_general": "Each meta-GGA is self-consistent on the ground state's structure and magnetic order, without spin–orbit coupling. Against measured gaps, our mean signed errors for s–p semiconductors and for insulators over 4.5 eV were: TASK +0.1 and −0.5 eV, mTASK +0.4 and +0.5, LAK −0.2 and −2.4, HLE17 −0.3 and −1.7, and r²SCAN −0.6 and −2.5. All were low for oxides with empty d shells, and TASK averaged −0.7 in oxides and fluorides. VASP gives the levels, and our own scripts find the band edges. Any check in GPAW calls Libxc through a wrapper of our own for LAK and HLE17, and makes some of its PAW files afresh.", "caveats": ["HLE17's authors scaled its exchange and correlation empirically, partly to match semiconductors' measured band gaps, and this crystal may have been among those used."]}, "structure": {"origin_choice": 2, "cell": {"a": 8.068}, "sites": [["Zn", "8a", 0.125, 0.125, 0.125], ["Co", "16d", 0.5, 0.5, 0.5], ["O", "32e", 0.2638, 0.2638, 0.2638]], "relaxed_in": "r²SCAN+U (U = 2.3 eV on Co)", "starting_structure": "a calculated one from the Materials Project"}, "values": {"band_gap_in_HLE17_in_eV": 1.77, "excess_of_the_least_direct_gap_over_the_band_gap_in_HLE17_in_eV": 0.01}, "notes_on_the_results": {"notes": ["Band gap in HLE17, by VASP, on the structure that r²SCAN+U gave: 1.77 eV, indirect, from a point near k = (1, 0.17, 0.17) to a point near k = (0.89, 0, 0). At their nearest, the two edges' k-points lie 0.20 Å⁻¹ apart. The least direct gap is 1.78 eV, at a point near k = (0.89, 0, 0). Here k is in the reciprocal axes of the conventional cell.", "Band gap in r²SCAN+U itself, by our DFT code in the ground state: 2.62 eV, indirect, from a point near k = (0.68, 0.68, 0) to a point near k = (0.89, 0, 0)."]}, "run_times": {"this_calculation": ["VASP, HLE17 ground state and band-edge search (14 atoms, 4×4×4 k-mesh): 3.4 min on 16 vCPUs (Intel Xeon)."]}}